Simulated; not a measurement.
{"formula": "Zr3NbZn4", "space_group": "P4/mmm", "property": "magnetic ground state among collinear orders", "method": {"name": "r²SCAN", "program": "dft", "known_error": "On metals with no moment on V to Ni or in an f shell in our tests, it told rightly whether a magnet has a net moment or is an antiferromagnet in 4 of 7, gave moments to 7 of 18 that have no magnetic order, and made weak magnets' moments several times too large. Its competing phases and elements may have used any of our builds. Put on one zero, their energies agreed within 0.13 meV per atom in nine of ten, but about one magnetic run in fifty ended in another state."}, "notes": ["The moments are spins alone, and a site's is that within a sphere whose radius is about 0.4 of its atom's shortest bond.", "A label such as Zr2 counts that element's sites, in the structure's order."], "caution": "Some of these results are doubtful; see the notes after them.", "values": {"magnetic_order": "antiferromagnetic", "kind_of_order_is_decided_in_this_method": true, "net_moment_μB_per_formula_unit": 0.0, "site_moments_μB": {"Zr2": [0.03, -0.03], "Nb": [0.32, -0.32]}, "list_of_orders": [{"order": "spins opposed in all of the Nb–Nb pairs at 3.38 Å and all at 12.42 Å", "energy_meV_per_magnetic_atom": -5.3}, {"order": "the ground state's order (spins opposed in all of the Nb–Nb pairs at 3.38 Å and half at 12.42 Å)", "energy_meV_per_magnetic_atom": -5.2}, {"order": "spins opposed in all of the Nb–Nb pairs at 3.38 Å and none at 12.42 Å", "energy_meV_per_magnetic_atom": -4.7}, {"order": "no moments", "energy_meV_per_magnetic_atom": 0}]}, "structure": {"cell": {"a": 3.37, "c": 12.511}, "sites": [["Zr", "1a", 0, 0, 0], ["Zr", "2g", 0, 0, 0.2601], ["Nb", "1b", 0, 0, 0.5], ["Zn", "2h", 0.5, 0.5, 0.1305], ["Zn", "2h", 0.5, 0.5, 0.3875]], "relaxed_in": "r²SCAN", "starting_structure": "a calculated one from the Alexandria database"}, "ground_state": {"method": "r²SCAN", "program": "dft", "energy_above_hull_meV_per_atom": 87}, "notes_on_the_results": {"notes": ["By their coarse meshes of k-points, the list's energies can be several meV off.", "Spins are opposed in all of the Nb–Nb pairs at 3.37 Å and in none at 4.77 Å. Only some starts reach its moments, and DFT often gives such a metal moments that the real one lacks, so this one's may not be real.", "This is the lowest state found from nine collinear starts. The list's distances and energies, per Nb, are from rougher runs with fewer k-points, on the structure relaxed from parallel spins. With the two compared states relaxed and with the full k-points, this state lies 9.2 meV per Nb below the state without moments. The order that is lowest in the list ends 0.2 meV per Nb above this one."]}}